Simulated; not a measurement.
{"formula": "NiMnO2(OH)", "space_group": "Cmc2_1", "property": "band gap", "method": {"name": "HSE06, without phonons or spin–orbit coupling", "program": "dft", "known_error": "In our tests on 44 magnetic insulators of 3d metals, HSE06 missed the measured gap, mostly an edge of absorption, by 0.7 eV on average, and was usually too wide."}, "notes": ["Whether the gap is direct is judged in the zone of the magnetic cell, which is twice as large as the crystal's primitive cell and folds its bands.", "Excitations within a partly filled d shell can absorb light far below this gap.", "The remaining notes are on the crystal's structure and ground state.", "r²SCAN+U can choose the wrong magnetic order, or give one to a crystal that really has none."], "caution": "The crystal's structure or ground state is in some doubt; see the notes after the results.", "structure": {"cell": {"a": 2.866, "b": 14.623, "c": 5.281}, "sites": [["Ni", "4a", 0, 0.0015, 0], ["Mn", "4a", 0, 0.3058, 0.2631], ["O", "4a", 0, 0.1059, 0.7443], ["O", "4a", 0, 0.2735, 0.8611], ["O", "4a", 0, 0.4481, 0.7519], ["H", "4a", 0, 0.38, 0.7771]], "relaxed_in": "r²SCAN+U (U = 2.4 eV on Ni and 1.7 eV on Mn)", "starting_structure": "a calculated one from the Materials Cloud three-dimensional crystals database, as copied in the data set Massive Atomic Diversity"}, "values": {"band_gap_eV": 3.63, "gap_type": "indirect", "least_direct_gap_eV": 3.76, "sizes_of_the_largest_moments_within_atomic_spheres_μB": {"Mn": 3.3, "Ni": 1.7}}, "ground_state": {"method": "r²SCAN+U", "program": "dft", "energy_above_hull_meV_per_atom": 0, "band_gap_eV": 2.2, "magnetic_order": "antiferromagnetic"}, "notes_on_the_results": {"notes": ["The remaining notes are on the crystal's structure and ground state.", "In its magnetic order, a distortion shifts atoms by up to 0.01 Å, which is averaged out in the structure that is given."]}, "run_times": {"this_property": ["HSE06 single point with band energies (24 atoms, 36 k-points, bands at 8 k-points, spin-polarised): 82 s on 16 vCPUs (AMD EPYC)."]}}